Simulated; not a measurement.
{"formula": "K4CaPu3O12", "space_group": "Im-3m", "property": "relaxed structure and formation energy", "method": {"name": "r²SCAN", "program": "dft", "known_error": "On compounds of Pa to Cm in our tests, with or without rVV10, it missed over 50 measured formation enthalpies by 0.07 to 0.08 eV per atom and 147 volumes by 2.2% on average."}, "notes": ["A learned potential took the relaxation's first steps, and DFT finished it. No distortion of lower symmetry was looked for, except any that an order of spins or orbitals brings, so the crystal may be unstable against one.", "The values with spin–orbit coupling rest on a further run, with no atom moved and the spins started along c. All the others leave it out. With Pa to Cm we haven't tested the coupling's effect on the formation energy against measurement, and it can differ much between functionals and between programs.", "The hull is built from a list of measured and predicted phases of these elements, in the same method. Most of those were relaxed by a learned potential and then loosely by DFT, which in a few left the potential's cell as it was.", "In our tests the cohesive energies of Th to Cm missed by up to 1 eV per atom.", "The density takes Pu's mass number as 244.", "A label such as O1 counts that element's sites, in the structure's order.", "The formation energy is relative to bcc K, fcc Ca, distorted δ-Pu (not its usual form, antiferromagnetic in r²SCAN, unlike the real metal) and O₂ molecules.", "Our list of phases has no other structure of this formula, so none was compared.", "A partly filled 5f shell has several states in r²SCAN, and a calculation can end in one that is up to 0.1 eV per atom above the lowest, with another gap and another ranking of the magnetic orders.", "The moments on plutonium are the spins alone, without the orbital moment, which opposes the spin and is usually as large or larger. The real moments on plutonium, and their order, may be quite different, or they may vanish.", "Plutonium has no stable isotope, so this crystal is radioactive.", "Its two gaps alone don't show whether spin–orbit coupling has inverted the bands.", "With spin–orbit coupling a gap in r²SCAN is usually too narrow, unless the bands are inverted, so it needn't be nearer the real one than the gap without.", "r²SCAN can choose the wrong magnetic order, or give one to a crystal that really has none."], "values": {"formation_energy_eV_per_atom": -2.662, "energy_above_hull_meV_per_atom": 0, "cohesive_energy_eV_per_atom": 5.13, "band_gap_eV": 0.41, "density_g_per_cm3": 6.05, "volume_Å3_per_atom": 15.39, "magnetic_order": "ferromagnetic", "kind_of_order_is_decided_in_this_method": true, "net_moment_μB_per_formula_unit": 6.0, "formation_energy_with_spin_orbit_eV_per_atom": -2.734, "band_gap_with_spin_orbit_eV": 0.15, "dimensions_of_bonding": 3, "is_polar": false, "nearest_neighbours_Å": {"Pu–O": 1.92, "Ca–O": 2.34, "K–O": 3.01}, "neighbours": {"K": "12 O at 3.01 Å [KO₁₂ cuboctahedron]", "Ca": "6 O at 2.34 Å [CaO₆ octahedron]", "Pu": "6 O (2 at 1.92 and 4 at 2.13 Å) [PuO₆ octahedron, uneven bonds]", "O1": "2 Pu at 2.13 Å (180° apart) and 4 K at 3.01 Å", "O2": "1 Pu at 1.92 Å, 1 Ca at 2.34 Å and 4 K at 3.01 Å"}, "shortest_distances_of_other_pairs_Å": {"K–Ca": 3.68, "K–Pu": 3.68}, "lowest_mixture_of_other_formulas": [{"formula": "K2PuO4", "space_group": "I4/mmm", "share_of_atoms": 0.467, "formation_energy_eV_per_atom": -2.475, "structure_is_from": "the Materials Project"}, {"formula": "K2Pu2O7", "space_group": "P-1", "share_of_atoms": 0.367, "formation_energy_eV_per_atom": -2.639, "structure_is_by_analogy": true}, {"formula": "Ca3PuO6", "space_group": "R-3", "share_of_atoms": 0.167, "formation_energy_eV_per_atom": -3.146, "structure_is_by_analogy": true}], "energy_above_that_mixture_meV_per_atom": -15}, "structure": {"cell": {"a": 8.507}, "sites": [["K", "8c", 0.25, 0.25, 0.25], ["Ca", "2a", 0, 0, 0], ["Pu", "6b", 0, 0.5, 0.5], ["O", "12d", 0.25, 0, 0.5], ["O", "12e", 0.2749, 0, 0]], "relaxed_in": "r²SCAN", "before_relaxation": {"source": "a calculated one from the Alexandria database", "space_group": "Im-3m", "cell": {"a": 8.588}, "sites": [["K", "8c", 0.25, 0.25, 0.25], ["Ca", "2a", 0, 0, 0], ["Pu", "6b", 0, 0.5, 0.5], ["O", "12d", 0.25, 0, 0.5], ["O", "12e", 0.2742, 0, 0]]}}, "notes_on_the_results": {"notes": ["Through its 6 O, Ca shares corners with 6 Pu. Through its 6 O, Pu shares corners with 2 Ca and 4 Pu (Pu–O–Pu 180°). That count leaves out K.", "The relaxed crystal is itself among the listed phases, one built by analogy with a form of K₄CaU₃O₁₂.", "Whether the band gap is direct is left open, since the calculated cell is nearly 4 copies of a smaller one, whose bands it folds together. r²SCAN puts the filled 5f levels of plutonium too high and the empty ones too low, so the real gap may be much wider than r²SCAN's, as it was by 1.5 to 2 eV in our tests of three dioxides."]}, "run_times": {"relaxation_and_ground_state": ["The learned potential PET-OMat, first guess at the structure, which DFT may not use (20 atoms): 8 s on 4 vCPUs (Intel Xeon).", "r²SCAN single point, 5 runs (20 atoms): from 21 s (4×4×4 k-mesh, light settings) to 64 s (4×4×4 k-mesh, spin-polarised, light settings) on 4 vCPUs (Intel Xeon), summing to 3.6 min.", "r²SCAN single point, 14 runs (spin-polarised): from 15 s (20 atoms, 6×6×6 k-mesh) to 4.0 min (40 atoms, 128 k-points) on 16 vCPUs, summing to 17 min.", "r²SCAN relaxation (20 atoms, 4×4×4 k-mesh, spin-polarised, 4 steps): 25 s on 16 vCPUs (Intel Xeon).", "r²SCAN single point with band energies, 2 runs (20 atoms, 256 k-points, spin-polarised): 21 s (bands at 29 k-points) and 28 s (bands at 16 k-points) on 16 vCPUs.", "r²SCAN single point with band energies (20 atoms, 32 k-points, bands at 12 k-points, spin-polarised): 52 s on 4 vCPUs (Intel Xeon).", "r²SCAN+SOC single point with band energies, 2 runs (20 atoms, 32 k-points): 2.1 min (bands at 12 k-points) and 7.4 min (with a search for the band edges over many further k-points) on 16 vCPUs (Intel Xeon).", "Together these used 7.7 vCPU-hours."]}}